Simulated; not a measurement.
{"film": "amorphous In–Ga oxide (In:Ga = 1:2)", "defect": "one added H", "method": "Plane-wave PAW DFT in VASP 6.6.1, with the potentials In_d, Ga_d_GW, Zn, O and H, at 450 eV, in a periodic amorphous cell of about 72 metal atoms, made self-consistent at the one k-point (¼, ¼, ¼). Each run begins with a rough one in PBEsol, which in a charged cell gives a BRMIX warning, as it starts from neutral atoms. Every run is a single point at a structure that r²SCAN relaxed in our DFT code, in a cell that a learned potential had quenched. A defect's structure is a minimum from a search about one site. It needn't be the lowest there, nor its charge the stable one. The cell has one defect for about 100 O, and a uniform background cancels any charge. Its O are matched to the perfect film's by the least movement, which also names any vacant site, and a distance from the defect is from the nearest of that site and its H. r²SCAN and LAK are meta-GGAs, and HSE06 is a screened hybrid. A quadrupole coupling, as NMR sees it, is C_Q = eQV_zz/h, where V_zz is the largest principal value in size of the electric field gradient at the nucleus, with the atoms at rest and no spin. η is that tensor's asymmetry, from 0 to 1, and near 1 the sign of C_Q means little. Q is 2.85783 for ²H, −25.58 for ¹⁷O, 772 for ¹¹⁵In, 107 for ⁷¹Ga and 122 for ⁶⁷Zn, in mb (Pyykkö, Mol. Phys. 116, 1328, 2018), the last good to 8%. The cores are frozen, so their polarisation is left out. The atoms described are any H, any hydroxyl's O, the nearest metal to any H on metal and, where electrons are trapped, the nearby metal or pair of metals whose spheres gain most s electrons in r²SCAN. Beside an H, those must also match the metals that hold the electrons in our DFT code. If that leaves no O or no metal, the most changed one is added, which is that within 4 Å whose 1s level the defect moves most, up or down. In, Ga and Zn count as bonded to O within 2.65, 2.35 and 2.5 Å, and to H within 2.45, 2.2 and 2.25, and H to O within 1.3.", "film's_making": "The film is modelled by 8 cubic, periodic and stoichiometric cells of 180 atoms, with no surface and no hydrogen of their own. A learned potential cooled each from a melt, at 10 K/ps from 1,900 to 700 K, at no pressure. r²SCAN relaxed the cells to zero pressure, though a cube keeps a shear stress of about 1 GPa, and aged them: it put a vacancy (neutral, and +2) or a proton at each O, or a hydride beside each metal atom, relaxed, undid that and relaxed again, and kept any form that was over 0.04 eV lower with no O–O or metal–metal bond. A wider search can still find lower ones. A sputtered or ALD film isn't made so, and its structure may differ.", "known_errors": "Against PySCF's r²SCAN with all electrons in 11 small molecules, the gradients at In, Ga and Zn were on average 10 to 12% too small with the usual potentials, and 2 to 4% with semicore ones, which free the next s and p shells. With either they were about 4% too small at O, and 3% too large at H. In four cells of amorphous InGaZnO₄, semicore potentials raised In's by 10%, Ga's by 9% and Zn's by 4%. No value here is corrected for that. In five defects' cells with the usual potentials, a cutoff of 600 eV or four k-points moved an element's in r²SCAN by under 1% on average. No larger cell was tried, and no second code has repeated a film.", "lab_check": "Against seven measured couplings of Zn, Ga and O in crystalline oxides and hydroxides, r²SCAN's median miss was 20%, which misses our bar of 15%, LAK's 20% and HSE06's 18%. r²SCAN's were 20 to 26% too small at three Ga, 43% at the one Zn, and up to 17% too large at three O. With semicore potentials, which we tried afterwards, its median miss was 18%. We found none at In or H, or in a film.", "series": "Quadrupole couplings: added H atoms in amorphous In–Ga oxide (In:Ga = 1:2)", "cell": {"name": "cell 3, site 88", "atoms_with_no_defect": "In24 Ga48 O108", "side_Å": 12.97, "film's_density_g/cm³": 5.82}, "charge": "+1", "hydrogen_is": "a hydroxyl", "atoms_within_4_Å_of_the_defect_or_described_below,_by_their_numbers_in_this_cell,_xyz_in_Å": "H 180: 0.00 0.00 0.00; O 125: 0.01 0.65 -0.76; O 73: -0.12 -1.13 1.12; In 0: -1.14 -2.13 -0.45; In 11: 2.09 1.26 -0.36; In 5: -1.69 -0.08 2.06; Ga 60: -1.00 2.50 -0.41; Ga 68: 0.23 0.02 -2.72; O 147: 2.72 -0.48 0.42; O 81: -2.04 1.71 0.97; O 89: -1.14 -1.22 -2.42; O 88: -2.81 -1.04 0.56; O 82: 0.81 2.99 0.18; Ga 53: 1.09 -1.88 2.30; O 93: 1.96 0.80 -2.41; O 134: 0.77 -2.89 -1.25; O 162: -2.23 1.84 -1.67; In 17: -3.62 0.70 -0.51; O 137: 1.97 -0.55 3.20; In 10: 3.10 -2.37 -0.41; O 100: 0.55 2.35 3.11", "nuclei": [{"nucleus": "²H of atom 180", "is": "a hydroxyl's H", "neighbours_(and_how_many_O_each_metal_has)": "nearest O at 1.000 and 1.59 Å; its O has Ga at 2.08 Å (5 O), Ga at 2.13 Å (5 O), In at 2.20 Å (6 O)", "C_Q_MHz": {"r²SCAN": 0.188, "LAK": 0.185, "HSE06": 0.188}, "η": {"r²SCAN": 0.06, "LAK": 0.06, "HSE06": 0.07}}, {"nucleus": "¹⁷O of atom 125", "is": "a hydroxyl's O", "neighbours_(and_how_many_O_each_metal_has)": "Ga at 2.08 Å (5 O), Ga at 2.13 Å (5 O), In at 2.20 Å (6 O); H at 1.000 Å", "from_the_defect_Å": 1.0, "in_the_perfect_film": "Ga at 1.86 Å (4 O), Ga at 1.95 Å (5 O), In at 2.13 Å (6 O)", "moved_from_there_Å": 0.24, "in_the_perfect_film_in_r²SCAN": {"C_Q_MHz": 2.17, "η": 0.84}, "C_Q_MHz": {"r²SCAN": -4.86, "LAK": -5.14, "HSE06": -4.84}, "η": {"r²SCAN": 0.55, "LAK": 0.52, "HSE06": 0.54}}, {"nucleus": "⁷¹Ga of atom 68", "is": "the most changed metal within 4 Å", "neighbours": "O at 1.81, 1.87, 1.92, 2.08 and 2.08 Å; nearest metal In at 3.06 Å", "from_the_defect_Å": 2.73, "in_the_perfect_film": "O at 1.79, 1.85, 1.86 and 1.93 Å; nearest metal In at 3.03 Å", "moved_from_there_Å": 0.48, "in_the_perfect_film_in_r²SCAN": {"C_Q_MHz": 30.6, "η": 0.42}, "C_Q_MHz": {"r²SCAN": 21.3, "LAK": 21.7, "HSE06": 22.1}, "η": {"r²SCAN": 0.88, "LAK": 0.86, "HSE06": 0.88}}], "other_atoms_within_4_Å": {"columns": "the atom (and its neighbours), its distance from the defect in Å, C_Q in MHz in the perfect film in r²SCAN, the same here in r²SCAN, LAK and HSE06, and η here in r²SCAN", "rows": ["O 73 (In2Ga) 1.59 5.54 3.96 3.72 4.13 0.54", "In 0 (6 O) 2.46 -121 -90 -89 -95 0.17", "In 11 (6 O) 2.46 -228 -196 -195 -209 0.93", "In 5 (6 O, was 5 O) 2.66 329 302 298 316 0.56", "Ga 60 (5 O) 2.72 15.5 -15.8 -16.0 -16.3 0.54", "O 147 (In3) 2.79 5.74 5.27 4.90 5.52 0.51", "O 81 (In2Ga2) 2.83 2.83 3.01 2.84 3.10 0.37", "O 89 (InGa2) 2.94 4.47 5.31 5.02 5.48 0.28", "O 88 (In3Ga) 3.05 -2.29 -2.44 -2.42 -2.42 0.67", "O 82 (InGa3) 3.11 1.45 -2.14 -2.07 -2.22 0.47", "Ga 53 (4 O) 3.16 11.3 10.4 10.4 10.7 0.39", "O 93 (In3Ga) 3.20 1.30 -1.71 -1.71 -1.68 0.71", "O 134 (In3Ga) 3.24 -1.91 -1.81 -1.80 -1.83 0.86", "O 162 (In2Ga) 3.34 4.65 5.51 5.21 5.72 0.42", "In 17 (7 O) 3.72 108 -116 -115 -119 0.79", "O 137 (In2Ga) 3.80 5.23 5.20 4.78 5.47 0.27", "In 10 (6 O) 3.92 343 323 322 338 0.21", "O 100 (In2Ga) 3.94 3.22 3.89 3.54 4.16 0.72"]}, "run_times": ["r²SCAN ground state, with core levels and field gradients, in VASP, 2 runs (180 to 181 atoms): 780 to 1,068 s each on 16 vCPUs (AMD EPYC, Intel Xeon).", "LAK ground state, with core levels and field gradients, in VASP (181 atoms): 1,046 s on 16 vCPUs (AMD EPYC).", "HSE06 ground state, with core levels and field gradients, in VASP (181 atoms): 2,295 s on 16 vCPUs (Intel Xeon)."]}